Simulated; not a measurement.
{"formula": "CsPaIrO6", "space_group": "Imma", "property": "effective masses", "method": {"name": "r²SCAN without spin–orbit coupling or phonons, as the bare bands' conductivity masses, averaged over each edge's carriers at 300 K", "program": "The DFT code and BoltzTraP2 26.3.1", "known_error": "We have no test on magnets or on f bands, whose masses depend strongly on the functional."}, "notes": ["A carrier's mass is the harmonic mean over directions.", "The distance to the next band is the least at one k-point, among the states within 0.1 eV of the edge.", "The moments are held in their order, which a real crystal may have lost at 300 K. Another order, even of nearly the same energy, can halve or double a heavy mass.", "In reality an actinide's 5f bands are much changed by spin–orbit coupling and by correlation, which are left out, so the figures for any edge that is made of them are only a rough guide.", "Coordinates of k are in the reciprocal axes of the conventional cell.", "The remaining notes are on the crystal's structure and ground state.", "Few compounds of Pa have been made, so a missing competing phase is likelier than usual.", "The ground state's two gaps alone don't show whether spin–orbit coupling has inverted the bands.", "With spin–orbit coupling a gap in r²SCAN is usually too narrow, unless the bands are inverted, so it needn't be nearer the real one than the gap without.", "The magnetic orders were compared without spin–orbit coupling, which is strong on Ir, and can change which is lowest.", "r²SCAN can choose the wrong magnetic order, or give one to a crystal that really has none."], "caution": "Some of these results are doubtful; see the notes after them.", "structure": {"cell": {"a": 7.328, "b": 7.936, "c": 10.821}, "sites": [["Cs", "4e", 0, 0.25, 0.6111], ["Pa", "4a", 0, 0, 0], ["Ir", "4c", 0.25, 0.25, 0.25], ["O", "4e", 0, 0.25, 0.2947], ["O", "4e", 0, 0.25, 0.9227], ["O", "16j", 0.2108, 0.0792, 0.1281]], "relaxed_in": "r²SCAN", "starting_structure": "a calculated one from the Alexandria database"}, "values": {"electron_mass_mₑ": 1.0, "electron_masses_by_direction_mₑ": {"along a": 0.45, "along c": 2.2, "along b": 3.7}, "electron_density_of_states_mass_mₑ": 1.4, "effective_density_of_conduction_states_at_300_K_per_cm3": 4.2e+19, "conduction_bottom_at": "Γ", "distance_to_the_next_conduction_band_of_its_spin_eV": 0.38, "hole_mass_mₑ": 2.1, "hole_masses_by_direction_mₑ": {"along a": 1.4, "along b": 2.5, "along c": 3.0}, "hole_density_of_states_mass_mₑ": 5.0, "effective_density_of_valence_states_at_300_K_per_cm3": 2.8e+20, "valence_top_at": "near k = (0.37, 0.01, 0.18)", "distance_to_the_next_valence_band_of_its_spin_eV": 0.0}, "ground_state": {"method": "r²SCAN", "program": "dft", "energy_above_hull_meV_per_atom": 29, "magnetic_order": "antiferromagnetic"}, "notes_on_the_results": {"notes": ["Spin–orbit coupling, which is left out, takes much of r²SCAN's gap, so the real masses may be far from these, and even several times lighter.", "The gap of these bands, 0.46 eV, is well under HSE06's, 1.48, but HSE06 can overstate the gaps of such compounds, so either may be the nearer.", "The real crystal may be a metal, without these band edges.", "The remaining notes are on the crystal's structure and ground state.", "Without a U, the gap in r²SCAN of a compound with moments on an open d shell can be several times too narrow."]}, "run_times": {"this_property": ["r²SCAN single point with band energies, 7 runs (18 atoms, 5×5×5 k-mesh, spin-polarised): from 19 s (bands at 1 k-point) to 62 s (bands at 320 k-points) on 16 vCPUs, summing to 4.7 min.", "BoltzTraP2, band interpolation and Boltzmann transport (18 atoms, 14 bands, 678 irreducible k-points): 39 s on 4 vCPUs (AMD EPYC).", "Together these used 78 vCPU-minutes."]}}